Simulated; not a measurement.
{"formula": "Cs(H3PO4)(H2PO4)", "space_group": "P2_1/c", "property": "point defect", "of": {"defect": "H vacancy", "site": ["H", "4e", 0.4299, 0.5134, 0.8288]}, "method": {"name": "r²SCAN supercell at one k-point, searched from several starting structures in PBEsol, corrected for its size, and set against HSE06's band edges", "program": "VASP 6.6.1, with our DFT code for the band edges and the permittivity, and pydefect 0.10.1 for the correction"}, "notes": ["Charges from +1 to −1 were calculated, in a supercell of 128 atoms whose images lie 12.3 Å apart. There, at one mean-value k-point, away from Γ, VASP relaxed eight defect structures with PBEsol, and then, with r²SCAN, the best at each charge that the defect held. A relaxation stops, often at its first step in the second functional, once it is predicted to gain under 4 meV more in the first or 8 meV in the second, and that gain is counted. One that runs out of steps may have up to 50 meV left. The size correction (after Kumagai and Oba) uses a static permittivity of 5.1 to 9.6 by axis. Of three sites it is on the one that is lowest at a charge of −1, by 0.09 and 0.26 eV in PBEsol. Its other charges were started only there, and on another site its levels may differ. Of the five sites that H has, only three were calculated.", "Only the nearest neighbours are listed, so longer bonds may be left out.", "The remaining notes are on the crystal's structure and ground state.", "The gap in r²SCAN is typically 20 to 30% too narrow, by our tests."], "caution": "Some of these results are doubtful; see the notes after them.", "structure": {"cell": {"a": 10.891, "b": 7.775, "c": 9.516, "beta": 96.22}, "sites": [["Cs", "4e", 0.2332, 0.1794, 0.0516], ["H", "4e", 0.0593, 0.5109, 0.84], ["H", "4e", 0.0968, 0.7335, 0.5241], ["H", "4e", 0.2637, 0.5511, 0.2044], ["H", "4e", 0.4244, 0.703, 0.464], ["H", "4e", 0.4299, 0.5134, 0.8288], ["P", "4e", 0.0722, 0.6875, 0.2409], ["P", "4e", 0.4396, 0.6975, 0.1791], ["O", "4e", 0.0592, 0.1172, 0.3172], ["O", "4e", 0.0609, 0.7026, 0.8702], ["O", "4e", 0.1127, 0.6877, 0.6239], ["O", "4e", 0.1611, 0.5376, 0.2664], ["O", "4e", 0.3472, 0.5489, 0.1501], ["O", "4e", 0.4214, 0.6592, 0.5639], ["O", "4e", 0.4322, 0.7143, 0.8188], ["O", "4e", 0.4301, 0.1167, 0.3344]], "relaxed_in": "r²SCAN", "starting_structure": "a calculated one from the Materials Cloud three-dimensional crystals database, as copied in the data set Massive Atomic Diversity"}, "values": {"stable_charges": null, "transition_levels": null, "formation_energy_with_fermi_level_at_valence_band_top_eV": null, "formation_energy_with_fermi_level_in_mid_gap_eV": null}, "ground_state": {"method": "r²SCAN", "program": "our DFT code", "energy_above_hull_meV_per_atom": 0, "magnetic_order": "none"}, "notes_on_the_results": {"notes": ["The band edges are HSE06's, by our DFT code, 7.4 eV apart. Aligned by the mean electrostatic potential, HSE06's valence-band top lies 0.84 eV below r²SCAN's, and its conduction-band bottom 0.28 eV above r²SCAN's, whose gap is 6.33 eV with the supercell's settings. Unless it is said below, a deep level stays put while those edges move, so its depth changes by that edge's shift.", "The defect's levels aren't settled, since at a charge of 0 a run didn't finish or didn't settle.", "The study goes on without counting those runs of the defect, so none of the numbers below is settled. As the Fermi level rises through the gap, the defect's charge goes from +1 to 0, then −1. (+1/0) lies 1.52 eV above the valence-band top and 5.93 eV below the conduction-band bottom. (0/−1) lies 1.72 eV above the valence-band top and 5.73 eV below the conduction-band bottom. A missing state could only deepen the acceptor level.", "At a charge of −1, its nearest O (at first 1.01 Å away) moves about 0.7 Å outwards. At a charge of 0, with one unpaired electron and 62% of the atoms' spin on one O, its nearest O (at first 1.01 Å away) moves about 0.35 Å outwards. At a charge of +1, one O atom nearby moves 1.1 Å towards the site, and then has 1 H at 1.04 Å and 1 P at 1.55 Å, while one other O atom moves 1.0 Å towards the site, and two O have formed a bond of 1.46 Å.", "Formation energy, not settled: −0.10 eV with the Fermi level in mid-gap (0.38 eV at the valence-band top and −3.83 eV at the conduction-band bottom), under the conditions of growth that favour the defect most, with a chemical potential, counted from the element at 0 K, of −1.21 eV for H, in equilibrium with O₂ gas at 1000 K and 1 bar and solid CsHP₂O₆ (structure by analogy). Under the conditions that favour it least, it costs 0.50 eV more. Where the energy is below zero, the defect would form until it had moved the Fermi level.", "At a charge of 0 the defect can capture an electron from the conduction-band bottom, which frees 5.73 eV. Its luminescence isn't settled, since its levels aren't, so these numbers are only for information. The atoms then move, by 5.4 amu^½ Å in mass-weighted distance, and give 1.94 eV to phonons, so the emission peaks at 3.78 eV. Of that relaxation, 0.53 eV is the correction for the cell's size, mostly for the ions' polarisation beyond it. The motion and its forces are only those within the cell. By the forces that set off that motion, the phonons' mean energy is 125 meV, and so the Huang–Rhys factor is 16. That makes the band 1.16 eV wide at half its height in the cold, and 1.17 eV at 300 K. The two states' parabolas cross 1.8 eV up, which is the classical barrier to capture without light. Any error in HSE06's gap passes into these energies.", "At a charge of 0 at least one starting structure didn't settle, or rearranged the whole cell, and is left out.", "The remaining notes are on the crystal's structure and ground state.", "Learned potentials relaxed some other structures of this formula and put them higher, and DFT didn't calculate them, so one may still be lower."], "on_the_method": {"known_error": "This sort of defect wasn't checked systematically, but donors' levels deeper than 0.1 eV were 0.4 eV from measured ones on average, and anion vacancies' 0.6 eV; formation energies were 0.5 eV off for Schottky and Frenkel pairs, nearly all in halides, and a like calculation of neutral oxygen vacancies was 0.8 eV off."}}, "run_times": {"this_property": ["Our DFT code, r²SCAN single point (64 atoms, 18 k-points): 10 s on 16 vCPUs (AMD EPYC).", "Our DFT code, HSE06 single point with band energies (64 atoms, 8 k-points, bands at 2 k-points): 3.6 min on 32 vCPUs (AMD EPYC).", "Our DFT code, r²SCAN single point with band energies (64 atoms, 24 k-points, bands at 4 k-points): 16 s on 16 vCPUs (AMD EPYC).", "Our DFT code, r²SCAN DFPT Γ-point phonons, permittivity and Born charges with their ground state (64 atoms, 18 k-points, further k-points of its own for the field's response): 3.6 min on 16 vCPUs (AMD EPYC).", "pydefect, finite-size charge corrections, 9 runs: 2 to 3 s each on 4 vCPUs (AMD EPYC), summing to 22 s.", "Its runs, timed or not, include those on the perfect crystal, and any on an element, but not those behind its hull of competing phases."]}}